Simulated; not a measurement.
{"property": "adsorption energy", "adsorbate": "O2", "adsorbate_name": "oxygen", "adsorbate_formula": "O2", "surface": "bare tetragonal SrTiO₃(001), TiO₂-ended", "series": ["Adsorption of oxidants on bare tetragonal SrTiO₃(001), TiO₂-ended, changing the oxidant", "Adsorption of O2 on bare TiO₂ and SrTiO₃, changing the form and face"], "definition": "The energy of the slab with one adsorbate, less those of the relaxed clean slab and the free adsorbate, so that a negative one means binding. It has no zero-point, thermal or spin–orbit term.", "method": "Plane-wave PAW DFT, with a dipole correction and Gaussian smearing of 0.01 eV, extrapolated to none. r²SCAN+rVV10 relaxed the slabs at a cutoff of 570 eV with a shifted 2×2 mesh. rev-vdW-DF2, RPBE-D3, HSE06-D3 and ωB97M-V are self-consistent single points on those structures, at 510 eV (570 for ωB97M-V). D3 is the dftd3 library's, with zero damping for RPBE and Becke–Johnson damping for HSE06. The free adsorbate is in a box, at Γ. The DFT code's cutoffs are the middle of a smooth edge, and its single points have its search for lower electronic states. Its runs with the adsorbate are spin-polarised, with a free moment.", "slab": "The slab was cut from the bulk crystal, with 5 planes, of which the lowest 2 are held. Its back is bare and relaxed. Its cell has 24 Ti, 64 O and 16 Sr, and one adsorbate on one side, which is 0.83 per nm².", "search": "The learned potential PET-MAD with D3 proposed poses from 80 starts and 24 further moves. DFT took a few steps in 17 trials, starting with 0 or 2 unpaired electrons, and went on to relax 5. The search was for the whole molecule, and didn't look for its reactions, whose products may lie much lower. Starts were put in contact, so a barrier may lie between the gas and a structure here.", "known_errors": "Against 25 measured energies of small molecules on bare MgO, TiO₂ and ZnO, r²SCAN+rVV10 passed our check. It missed them by 0.12 eV on average (20% of their mean), always binding too strongly, and changes between like cases by 0.08 eV (23%). The other methods' errors in the energies were 9% in rev-vdW-DF2, 17% in RPBE-D3, 24% in HSE06-D3 and 19% in ωB97M-V. None of those adsorbates was a radical or a reactive fragment, so this case counts as unchecked. In 76 adsorptions of molecules on silicon and, less often, its oxide and nitride, mostly weak ones, the mean differences from our values corrected to CCSD(T) were 8% (0.05 eV) for r²SCAN+rVV10, 10% for rev-vdW-DF2, 12% for ωB97M-V, 15% for RPBE-D3 and 17% for HSE06-D3. In 70 random cases, two searches that were at least as thorough as this one differed by over 0.05 eV in five (by up to 1.2 eV, or about 50%), and in a sixth only one of them found a minimum with the molecule whole. So a lower structure is missed in a few per cent or more. In 25 cases, 1.3 to 2 times the area moved the energy by 0.02 eV on average (1%), and 0.19 at most. In 27 cases on nine crystalline faces, a slab half as thick again moved it by 0.01 eV on average (1%) and 0.08 at most, but on rutile TiO₂(110) the thickness moved it by up to 0.3 eV (12%).", "notes": ["This slab is the plain cut of the crystal's low-temperature form, and leaves out any reconstruction of the real face."], "adsorption_energy_eV": {"r²SCAN+rVV10": -0.25, "rev-vdW-DF2": -0.18, "RPBE-D3": -0.08, "HSE06-D3": -0.18, "ωB97M-V": -0.21}, "agreement": "The 5 functionals agree on the sign. They span 0.17 eV, or 68% of r²SCAN+rVV10's value.", "in_r²SCAN+rVV10": {"geometry": {"about": "A bond here is a distance within 0.4 Å of the sum of two covalent radii, or 0.3 Å with H.", "binding": "1 of its O is bonded to 1 Ti of the surface.", "bonds_to_the_surface": {"adsorbate O to surface Ti (which had bonds to 5 O)": {"ang": [2.46], "bond_index_ICOBI": [0.13]}}, "height_of_its_lowest_O_over_the_outermost_O_and_Ti_ang": 2.41, "its_most_changed_bonds_free_and_adsorbed_ang": {"O–O": [[1.205, 1.204]]}, "largest_move_in_the_slab_but_for_H_ang": {"Ti": 0.02}, "shortest_distance_to_its_periodic_images_ang": 9.95}, "parts_of_the_energy_eV": {"straining_the_slab": 0.01, "straining_the_adsorbate": 0.0, "joining_the_two_in_those_shapes": -0.26}, "rVV10's_term_within_the_whole_eV": -0.1, "bader_charges_e": {"net_on_the_adsorbate's_atoms": -0.01, "at_its_closest_bonds_before_and_after": {"adsorbate O": [0.0, -0.07], "surface Ti (which had bonds to 5 O)": [2.29, 2.29]}}, "dipole_of_the_free_adsorbate_debye": 0.0, "shift_of_the_vacuum_level_on_adsorption_eV": -0.16, "moments_muB": {"free_adsorbate": 2.0, "clean_slab": 0.0, "slab_with_the_adsorbate": 2.0, "of_which_on_the_adsorbate_by_hirshfeld": 1.95}, "vibrations": {"about": "Harmonic and unscaled. The slab is fixed but for atoms bonded to the adsorbate (unless 6.5 or more times as heavy as their partner), so some modes are partly the slab's. The zero-point change is with all of it fixed. The adsorbed list has only modes with over 12% of their kinetic energy on the adsorbate. Modes against the surface are rough, and those under 100 cm⁻¹ aren't listed.", "free_per_cm": [1627], "adsorbed_per_cm": [1613, 157], "change_of_zero_point_energy_on_adsorption_eV": 0.02}, "other_relaxed_structures": [{"binding": "2 of its O are each bonded to 1 Ti of the surface.", "closest_bonds": ["adsorbate O to surface Ti (which had bonds to 5 O), 2.01 Å", "adsorbate O to surface Ti (which had bonds to 5 O), 2.01 Å"], "energy_from_the_same_zero_eV": 0.18}], "structure": {"about": "In Å, from the slab's nearest atom, with z along the outward normal.", "cell_ang": [[11.005, 0.0, 0.0], [0.0, 11.005, 0.0], [0.0, 0.0, 25.0]], "adsorbate": ["O 1.35 0.06 3.00", "O 0.28 0.02 2.44"], "nearest_atoms_of_the_slab": ["Ti 0.00 0.00 0.00", "O 1.51 -1.38 0.06", "O 1.53 1.39 0.04", "O -1.23 1.39 0.06", "O -1.24 -1.36 0.07", "Ti 2.76 2.76 -0.03", "O 0.10 0.01 -1.87", "O 4.27 1.39 0.06", "O 4.26 -1.36 0.07", "Ti 2.76 -2.75 -0.02"]}}, "orbital_levels_from_the_vacuum_eV": {"about": "A thin slab's edges differ from a thick crystal's, and may be those of either face. An empty level within 1.2 eV of the vacuum is left out.", "r²SCAN+rVV10": {"clean_slab_over_the_whole_zone": {"highest_filled": -5.5, "lowest_empty": -3.78}, "free_adsorbate": {"highest_filled": -7.38, "lowest_empty": -3.94}, "clean_slab_on_the_mesh": {"highest_filled": -5.65, "lowest_empty": -3.76}, "with_the_adsorbate_on_the_mesh": {"highest_filled": -5.49, "lowest_empty": -4.79, "shares_of_those_on_the_adsorbate": [0.0, 0.94]}}, "HSE06": {"clean_slab_over_the_whole_zone": {"highest_filled": -6.16, "lowest_empty": -3.3}, "free_adsorbate": {"highest_filled": -8.58, "lowest_empty": -3.29}, "clean_slab_on_the_mesh": {"highest_filled": -6.31, "lowest_empty": -3.28}, "with_the_adsorbate_on_the_mesh": {"highest_filled": -6.15, "lowest_empty": -4.12, "shares_of_those_on_the_adsorbate": [0.0, 0.93]}}}, "runs_below": "They are those on the slab with its adsorbate, and any that ran out of memory. The references' had like inputs, and are left out with their warnings. The first steps were stopped after six on purpose, which the DFT code can call a failure.", "run_times": ["search for poses with the learned potential PET-MAD-S 1.6.0 and D3 (106 atoms): 1,191 s on 16 vCPUs (Intel Xeon).", "r²SCAN+rVV10 first steps from several poses in the DFT code, 4 runs (106 atoms): 841 to 3,639 s each on 8 vCPUs (AMD EPYC, Intel Xeon).", "r²SCAN+rVV10 relaxation, 5 runs (106 atoms): 276 to 1,085 s each on 8 vCPUs (AMD EPYC, Intel Xeon).", "run in the DFT code that needed more memory, 3 runs: 247 to 804 s each on 8 vCPUs (AMD EPYC, Intel Xeon).", "r²SCAN+rVV10 forces at displaced structures, for vibrations, in the DFT code (106 atoms): 1,408 s on 16 vCPUs (Intel Xeon).", "r²SCAN+rVV10 single point, 3 runs (106 atoms): 431 to 1,180 s each on 16 vCPUs (AMD EPYC, Intel Xeon).", "rev-vdW-DF2 and RPBE single points (106 atoms): 890 s on 16 vCPUs (AMD EPYC).", "run in the DFT code that needed more memory, 2 runs: 1,634 to 1,693 s each on 16 vCPUs (AMD EPYC).", "HSE06 single point (106 atoms): 1,375 s on 32 vCPUs (AMD EPYC).", "ωB97M-V single point (106 atoms): 6,252 s on 32 vCPUs (AMD EPYC)."]}